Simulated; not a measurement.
{"formula": "Ce2O(AsO4)2", "space_group": "Cmce", "property": "band gap", "method": {"name": "HSE06, without phonons or spin–orbit coupling, but for the values that name the coupling", "program": "dft", "known_error": "In our three tests on gaps that end in an empty f level, HSE06 without spin–orbit coupling lay 0 to 1.1 eV above the measured optical gap."}, "values": {"band_gap_eV": 3.81, "gap_type": "direct", "valence_top_at": "Γ", "conduction_bottom_at": "Γ", "least_direct_gap_eV": 3.81, "band_gap_with_spin_orbit_eV": 3.72}, "structure": {"cell": {"a": 7.223, "b": 9.342, "c": 12.988}, "sites": [["Ce", "8f", 0, 0.2025, 0.0653], ["As", "8f", 0, 0.1025, 0.3551], ["O", "4a", 0, 0, 0], ["O", "8f", 0, 0.0732, 0.6199], ["O", "8f", 0, 0.1284, 0.2284], ["O", "16g", 0.1768, 0.1871, 0.4166]], "relaxed_in": "r²SCAN", "starting_structure": "a guess, made by putting other elements into another crystal's structure, and relaxing or resizing it with learned potentials"}, "ground_state": {"method": "r²SCAN", "program": "dft", "energy_above_hull_meV_per_atom": 0, "band_gap_eV": 2.27, "magnetic_order": "none"}, "notes_on_the_results": {"notes": ["The gap with spin–orbit coupling is HSE06's, less the 0.09 eV that the coupling takes from the gap in r²SCAN on this structure."]}, "run_times": {"this_property": ["HSE06 single point (26 atoms, 32 k-points): 3.8 min on 16 vCPUs (Intel Xeon).", "r²SCAN+SOC single point with band energies (26 atoms, 24 k-points, with a search for the band edges over many further k-points): 27 s on 16 vCPUs (Intel Xeon).", "Together these used 68 vCPU-minutes.", "Of these, the runs added for a study of the band edges with spin–orbit coupling (methods run: r²SCAN+SOC) used 7.2 vCPU-minutes.", "A calculation may also rest on runs that weren't added for it."]}}